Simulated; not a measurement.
{"formula": "Li2BiPuO6", "space_group": "R-3", "property": "relaxed structure and formation energy", "method": {"name": "r²SCAN", "program": "dft", "known_error": "On compounds of Pa to Cm in our tests, with or without rVV10, it missed over 50 measured formation enthalpies by 0.07 to 0.08 eV per atom and 147 volumes by 2.2% on average."}, "notes": ["A learned potential took the relaxation's first steps, and DFT finished it. No distortion of lower symmetry was looked for, except any that an order of spins or orbitals brings, so the crystal may be unstable against one.", "The values with spin–orbit coupling rest on a further run, with no atom moved and the spins started along c. All the others leave it out. With Pa to Cm we haven't tested the coupling's effect on the formation energy against measurement, and it can differ much between functionals and between programs.", "The hull is built from a list of measured and predicted phases of these elements, in the same method. Most of those were relaxed by a learned potential and then loosely by DFT, which in a few left the potential's cell as it was.", "In our tests the cohesive energies of Th to Cm missed by up to 1 eV per atom.", "Without spin–orbit coupling, which lowers free atoms of Tl, Pb, Bi and Po, the cohesive energy is too high.", "The density takes Pu's mass number as 244.", "Our list of phases has no other structure of this formula, so none was compared.", "A partly filled 5f shell has several states in r²SCAN, and a calculation can end in one that is up to 0.1 eV per atom above the lowest, with another gap and another ranking of the magnetic orders.", "The moments on plutonium are the spins alone, without the orbital moment, which opposes the spin and is usually as large or larger. The real moments on plutonium, and their order, may be quite different, or they may vanish.", "Plutonium has no stable isotope, so this crystal is radioactive.", "Its gap is called direct or indirect in the zone of the magnetic cell, which is twice as large as the crystal's primitive cell and folds its bands. r²SCAN puts the filled 5f levels of plutonium too high and the empty ones too low, so the real gap may be much wider than r²SCAN's, as it was by 1.5 to 2 eV in our tests of three dioxides.", "With spin–orbit coupling a gap in r²SCAN is usually too narrow, so it needn't be nearer the real one than the gap without.", "r²SCAN can choose the wrong magnetic order, or give one to a crystal that really has none."], "structure": {"cell": {"a": 5.327, "c": 15.765}, "sites": [["Li", "6c", 0, 0, 0.2008], ["Bi", "3a", 0, 0, 0], ["Pu", "3b", 0, 0, 0.5], ["O", "18f", 0.0136, 0.3613, 0.2374]], "relaxed_in": "r²SCAN", "before_relaxation": {"source": "a calculated one from the Alexandria database", "space_group": "R-3", "cell": {"a": 5.397, "c": 15.908}, "sites": [["Li", "6c", 0, 0, 0.2001], ["Bi", "3a", 0, 0, 0], ["Pu", "3b", 0, 0, 0.5], ["O", "18f", 0.0133, 0.3646, 0.2373]]}}, "values": {"formation_energy_eV_per_atom": -2.073, "energy_above_hull_meV_per_atom": 42, "cohesive_energy_eV_per_atom": 4.65, "band_gap_eV": 1.28, "gap_is_direct": false, "least_direct_gap_eV": 1.31, "density_g_per_cm3": 7.24, "volume_Å3_per_atom": 12.91, "magnetic_order": "antiferromagnetic", "kind_of_order_is_decided_in_this_method": true, "net_moment_μB_per_formula_unit": 0.0, "formation_energy_with_spin_orbit_eV_per_atom": -2.083, "band_gap_with_spin_orbit_eV": 1.05, "dimensions_of_bonding": 3, "is_polar": false, "nearest_neighbours_Å": {"Li–O": 1.98, "Pu–O": 2.0, "Bi–O": 2.33}, "neighbours": {"Li": "6 O (3 at 1.98 and 3 at 2.43 Å) [LiO₆ octahedron, uneven bonds, angles 78 to 112°]", "Bi": "6 O at 2.33 Å [BiO₆ octahedron, angles 83 to 97°]", "Pu": "6 O at 2.00 Å [PuO₆ octahedron]", "O": "2 Li at 1.98 and 2.43 Å, 1 Pu at 2.00 Å and 1 Bi at 2.33 Å"}, "shortest_distances_of_other_pairs_Å": {"Li–Pu": 3.12, "Li–Bi": 3.17, "Li–Li": 3.26}, "lowest_mixture_of_other_formulas": [{"formula": "Li2PuO4", "space_group": "Pnma", "share_of_atoms": 0.7, "formation_energy_eV_per_atom": -2.549, "structure_is_by_analogy": true}, {"formula": "BiO2", "space_group": "C2/c", "share_of_atoms": 0.3, "formation_energy_eV_per_atom": -1.1, "structure_is_from": "the Materials Project"}], "energy_above_that_mixture_meV_per_atom": 42}, "notes_on_the_results": {"notes": ["Through its 6 O, Li shares a face with 1 Bi, edges with 3 Li and 3 Pu, and corners with 3 Bi. Through its 6 O, Bi shares faces with 2 Li, and corners with 6 Li and 6 Pu. Through its 6 O, Pu shares edges with 6 Li, and corners with 6 Bi.", "The formation energy is relative to bcc Li, rhombohedral Bi, distorted δ-Pu (not its usual form, antiferromagnetic in r²SCAN, unlike the real metal) and O₂ molecules.", "Spin–orbit coupling changes the gap by at most a third, and on average narrows the direct gaps by under a third of the least one, so the bands are taken not to be inverted by it."]}, "run_times": {"relaxation_and_ground_state": ["The learned potential PET-OMat, first guess at the structure, which DFT may not use (10 atoms): 8 s on 4 vCPUs (Intel Xeon).", "r²SCAN single point, 7 runs: from 10 s (10 atoms, 81 k-points, light settings) to 30 s (10 atoms, 81 k-points, spin-polarised) on 4 vCPUs, summing to 1.9 min.", "r²SCAN single point, 9 runs (spin-polarised): from 9 s (10 atoms, 7×7×7 k-mesh) to 55 s (20 atoms, 54 k-points, light settings) on 16 vCPUs, summing to 3.6 min.", "r²SCAN relaxation (10 atoms, 81 k-points, spin-polarised, 5 steps): 25 s on 16 vCPUs (Intel Xeon).", "r²SCAN single point with band energies, 2 runs (20 atoms, 196 k-points, spin-polarised): 13 s (bands at 47 k-points) and 16 s (bands at 18 k-points) on 16 vCPUs (AMD EPYC).", "r²SCAN single point with band energies (20 atoms, 32 k-points, bands at 9 k-points, spin-polarised): 29 s on 4 vCPUs (Intel Xeon).", "r²SCAN+SOC single point with band energies, 2 runs (20 atoms, 32 k-points): 86 s (bands at 9 k-points) and 9.2 min (with a search for the band edges over many further k-points) on 16 vCPUs (Intel Xeon).", "Together these used 4.2 vCPU-hours."]}}